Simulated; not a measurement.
{"formula": "CaVSeO6", "space_group": "P-31c", "property": "electric field gradients and quadrupole couplings", "method": {"name": "r²SCAN", "program": "dft", "known_error": "In our tests on 74 crystals, none a known magnet or with a U, 83 quadrupole couplings lay typically 10% from the measured ones, but small ones can be far off, and in four salts with nearly degenerate d orbitals Fe's Mössbauer splittings were mostly 1.6 to 3 times too large."}, "notes": ["The gradients are for atoms at rest. Vzz is the tensor's principal value of largest size. A coupling is the size of eQVzz/h, for the isotope's tabulated quadrupole moment Q (Stone, IAEA, INDC(NDS)-0833, 2021).", "The remaining notes are on the crystal's structure and ground state.", "r²SCAN can choose the wrong magnetic order, or give one to a crystal that really has none."], "caution": "The crystal's structure or ground state is in some doubt; see the notes after the results.", "values": {"sites": {"Ca": {"Vzz_1e21_V_per_m2": -1.14, "asymmetry": 0.17, "isotope": "43Ca", "quadrupole_coupling_size_MHz": 1.13, "highest_NQR_line_MHz": 0.24}, "V": {"Vzz_1e21_V_per_m2": -7.45, "asymmetry": 0.39, "Vzz_axis": "along c", "isotope": "51V", "quadrupole_coupling_size_MHz": 9.37, "highest_NQR_line_MHz": 1.98}, "Se": {"Vzz_1e21_V_per_m2": -1.2, "asymmetry": 0.75}, "O": {"Vzz_1e21_V_per_m2": 12.5, "asymmetry": 0.35, "isotope": "17O", "quadrupole_coupling_size_MHz": 7.75, "highest_NQR_line_MHz": 2.27}}}, "structure": {"cell": {"a": 4.958, "c": 9.994}, "sites": [["Ca", "2b", 0, 0, 0], ["V", "2c", "1/3", "2/3", 0.25], ["Se", "2d", "2/3", "1/3", 0.25], ["O", "12i", 0.0164, 0.3907, 0.6464]], "relaxed_in": "r²SCAN", "starting_structure": "a calculated one from the Alexandria database"}, "ground_state": {"method": "r²SCAN", "program": "dft", "energy_above_hull_meV_per_atom": 140, "magnetic_order": "antiferromagnetic"}, "notes_on_the_results": {"notes": ["By Löwdin's projections, V's d orbitals hold 3.17 electrons, and dxy + dx²−y² − (dxz + dyz)/2 − dz² is −0.50, with z along the axis of Vzz. These counts move charge from anions to cations, so they compare only between sites with like neighbours, and to about 0.03 electron. A positive imbalance makes Vzz more positive, but uneven p orbitals, which aren't counted, often outweigh it.", "The gradients are those of the magnetic state, whose order, uneven filling of the orbitals or slight distortion can give a site a gradient or an asymmetry that the structure's symmetry forbids. Where it makes a site's atoms differ, the largest is given. Vzz runs from +12.1 to +12.5 at O. An NQR line leaves out the hyperfine field of that order, which would split it.", "The remaining notes are on the crystal's structure and ground state.", "In its magnetic order, a distortion strains the crystal by up to 0.2%, which is averaged out in the structure that is given.", "Without a U, the gap in r²SCAN of a compound with moments on an open d shell can be several times too narrow."]}, "run_times": {"this_property": ["r²SCAN single point with electric field gradients (36 atoms, 128 k-points, spin-polarised): 75 s on 16 vCPUs (AMD EPYC).", "r²SCAN single point (36 atoms, 128 k-points, spin-polarised): 1.7 min on 16 vCPUs (AMD EPYC).", "Together these used 47 vCPU-minutes."]}}